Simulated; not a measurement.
{"formula": "Zr3VRu4", "space_group": "P4/mmm", "property": "Bader charges", "method": {"name": "r²SCAN, with Bader's analysis of the density", "program": "our DFT code", "known_error": "In our tests on over 100 crystals, our DFT code's and VASP's mean charges of an element differed by 0.01 e in the median, and by about 0.3 e at most, in perchlorates, where our DFT code's match a calculation with all the electrons."}, "notes": ["Sites are numbered by element in the order of the structure's list, and are given only where an element's atoms differ by 0.05 e or more.", "A Bader charge is not an oxidation state: in a salt it's usually smaller, and in an alloy it also counts how the atoms share the space.", "Our own script averages the atoms' charges, and gives any maximum of the density on a bond between two like atoms of a non-metal or metalloid to those atoms.", "Electrons between the atoms, as in an electride, count as an atom's unless the density has a maximum there.", "The remaining notes are on the crystal's structure and ground state.", "r²SCAN can give a metal moments that are too large, or that the real one lacks, and can choose the wrong order."], "values": {"mean_charges_e": {"Zr": 1.55, "V": 1.06, "Ru": -1.43}, "charges_of_unlike_sites_e": {"Ru1": -1.54, "Ru2": -1.31}, "mean_basin_volumes_Å3": {"Zr": 12.8, "V": 10.4, "Ru": 20.6}}, "structure": {"cell": {"a": 3.214, "c": 12.686}, "sites": [["Zr", "1a", 0, 0, 0], ["Zr", "2g", 0, 0, 0.2602], ["V", "1b", 0, 0, 0.5], ["Ru", "2h", 0.5, 0.5, 0.1291], ["Ru", "2h", 0.5, 0.5, 0.3884]], "relaxed_in": "r²SCAN", "starting_structure": "a calculated one from the Alexandria database"}, "ground_state": {"method": "r²SCAN", "program": "our DFT code", "energy_above_hull_meV_per_atom": 63, "magnetic_order": "antiferromagnetic"}, "run_times": {"this_property": ["Our DFT code, r²SCAN single point with Bader charges (16 atoms, 320 k-points, spin-polarised): 79 s on 16 vCPUs (Intel Xeon)."]}}